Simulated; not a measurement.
{"material": "amorphous In₇₀Ge₂₄Zr₆ oxide", "nominal_atomic_percent": {"Ge": 9.06, "In": 26.42, "O": 62.26, "Zr": 2.26}, "how_its_cells_were_made": "The learned potential PET-MAD-S 1.6 cooled 6 melts of about 98 atoms (starting temperature 3400 to 3900 K) at 75 to 85 K/ps, with its pressure corrected to DFT's, to 45% of their starting temperature, and then to 300 K in a few ps. VASP, in r²SCAN+rVV10 without spin, then relaxed each glass's atoms and volume at 0 K. Springs kept the hot anions from pairing. So fast a quench leaves more disorder than a real glass has, and the composition may really crystallise or unmix.", "cell": "Number 2 of 6. One cell's values scatter about the glass's.", "atoms_in_the_cell": {"Ge": 9, "In": 26, "O": 61, "Zr": 2}, "structure": {"method": "A learned potential's quench, last relaxed in r²SCAN+rVV10 by our DFT code.", "cubic_cell_side_angstrom": 10.809, "positions_angstrom": {"Ge": [[8.39, 7.88, 10.59], [0.94, 8.72, 2.49], [0.96, 3.68, 8.74], [5.81, 3.05, 3.34], [8.23, 5.03, 2.64], [4.86, 6.2, 5.8], [8.18, 0.51, 6.85], [3.48, 6.81, 10.52], [8.88, 0.08, 9.64]], "In": [[6.84, 3.48, 6.64], [8.59, 1.7, 1.45], [0.8, 0.68, 0.7], [1.08, 6.13, 5.72], [3.61, 0.58, 2.81], [0.89, 8.6, 9.82], [4.62, 0.69, 7.06], [3.15, 3.3, 0.91], [2.67, 9.32, 4.98], [10.06, 8.8, 6.77], [5.99, 4.54, 0.47], [3.21, 8.02, 7.75], [10.33, 0.41, 4.22], [5.89, 8.55, 1.57], [8.61, 4.5, 9.54], [3.24, 3.28, 5.28], [0.18, 5.68, 0.75], [10.17, 3.2, 6.39], [6.53, 6.95, 8.18], [3.55, 10.49, 10.41], [8.69, 6.03, 5.91], [1.44, 0.52, 7.44], [8.86, 8.07, 3.24], [4.3, 4.22, 8.7], [3.24, 5.99, 2.87], [6.26, 1.55, 9.84]], "O": [[6.55, 5.53, 6.25], [9.52, 10.52, 7.9], [2.07, 4.82, 4.4], [5.5, 2.63, 7.92], [6.76, 8.01, 9.95], [4.86, 6.23, 4.09], [8.11, 6.24, 3.88], [4.49, 10.51, 4.54], [10.24, 4.66, 4.88], [9.83, 4.48, 2.15], [7.86, 1.21, 8.52], [3.25, 8.52, 9.82], [1.69, 6.7, 10.55], [2.72, 2.49, 3.35], [4.13, 6.41, 8.84], [4.62, 10.13, 1.36], [10.26, 7.38, 5.24], [9.52, 9.17, 10.04], [2.8, 7.31, 5.83], [5.19, 7.68, 6.75], [6.55, 5.06, 9.21], [3.97, 4.85, 6.6], [10.61, 7.32, 2.0], [7.35, 5.76, 1.35], [0.4, 2.16, 4.91], [8.42, 7.5, 7.37], [8.68, 10.23, 5.46], [1.56, 10.72, 9.47], [4.83, 4.08, 2.32], [2.76, 1.26, 0.88], [5.74, 1.38, 2.85], [3.95, 5.09, 0.06], [4.91, 2.84, 10.61], [9.91, 1.19, 10.54], [3.15, 9.97, 6.99], [1.84, 10.29, 3.29], [1.75, 4.62, 1.82], [1.24, 9.44, 0.89], [2.13, 7.73, 3.35], [10.65, 4.15, 10.02], [4.26, 7.22, 1.31], [5.41, 3.01, 5.04], [2.49, 3.38, 9.47], [0.89, 4.68, 7.3], [0.24, 2.21, 8.02], [10.26, 9.53, 3.09], [7.52, 3.5, 3.19], [4.96, 0.13, 9.04], [7.97, 8.39, 1.38], [8.7, 4.39, 7.41], [6.48, 0.18, 6.32], [7.71, 3.11, 0.12], [0.93, 8.01, 7.87], [2.93, 1.88, 6.74], [0.67, 10.2, 5.84], [6.8, 8.91, 3.54], [8.37, 2.08, 6.01], [8.31, 0.74, 3.24], [9.32, 6.43, 10.27], [7.56, 0.2, 0.08], [10.72, 1.84, 2.26]], "Zr": [[0.61, 3.54, 3.38], [6.67, 10.71, 4.23]]}}, "density": {"method": "The volume that VASP's r²SCAN+rVV10 gave after the learned potential's quench.", "known_error": "It was 4% from the measured density (root mean square) in 45 oxide glasses and dense films.", "g_per_cm3": 6.31}, "thermal_conductivity": {"method": "Calculated by the harmonic theory of Allen and Feldman, in r²SCAN+rVV10 without spin, by our plane-wave PAW DFT code. That relaxed the cell's atoms again at its volume, to 0.003 eV/Å, and found its force constants by perturbation theory, at 500 eV and Γ. They were interpolated to 4×4×4 wavevectors, with the long-ranged forces of the Born charges. A mode's diffusivity sums its couplings to the others by the heat flux, and we gave that sum's delta function a Gaussian's standard deviation of 1.1 meV, which is four spacings of the lower half of the modes. The modes have Bose–Einstein statistics, and the structure is frozen at every temperature. Anharmonicity, the long free paths of sound waves, any electrons' heat and a film's interfaces are left out.", "known_error": "It usually reads low, and it failed its check on films. For about 55 bulk oxide glasses at room temperature, it gave a median 0.8 of the measured value, and 0.65 to 1.1 for eight in ten. About a quarter of those were measured as diffusivities, which we multiplied by our own heat capacities. For 19 oxide and nitride films the median was 0.8 too, but that range was 0.5 to 1.6, and it predicted the changes between one laboratory's films no better than assuming none. In–Zn and In–Ga–Zn oxides read 0.45 to 0.75, and no oxide of Hf or Zr could be checked. Other temperatures are nearly unchecked, and the cold values can be much lower still, as Si₃N₄'s was at 100 K.", "at_300_k_w_per_m_k": 0.759, "along_x_y_and_z_at_300_k_w_per_m_k": [0.767, 0.72, 0.792], "by_temperature_w_per_m_k": {"100 K": 0.435, "150 K": 0.568, "200 K": 0.657, "250 K": 0.718, "300 K": 0.759, "400 K": 0.81, "500 K": 0.837, "600 K": 0.853}}, "dielectric_response": {"method": "Perturbation theory in r²SCAN+rVV10 by our DFT code, on a shifted 2×2×2 mesh, with the ions' part from the harmonic modes at Γ. One soft mode can dominate that part in a cell.", "known_error": "These weren't themselves checked against measurements. In 356 oxide cells both constants were a median 2% above those of a method in VASP, whose static constant erred by about 25% against measured oxides. That one was 1.6 to 1.8 times too high for five of nine films with much La or Zr, and only 0.4 to 0.6 of the four highest measured constants, those of Nb₂O₅, SrTa₂O₆, LaLuO₃ and a bismuth borate.", "electronic_dielectric_constant": 4.13, "static_dielectric_constant": 15.5, "mean_born_charges_e": {"Ge": 3.5, "In": 3.32, "O": -2.09, "Zr": 4.89}}, "run_times": ["r²SCAN+rVV10 relaxation, perturbation theory with a field and Allen–Feldman sums in our DFT code (98 atoms): 649 s on 16 vCPUs (AMD EPYC)."]}